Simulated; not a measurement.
{"step": "Rh(cod)(Cp)* → Rh(cyclo[CCHCHCHCH])(cod)* + H*", "abbreviations": {"cod": "1,5-cyclooctadiene, C8H12", "Cp": "cyclopentadienyl, C5H5"}, "face": "Rh(111)", "about": "Part of a network of reactions for the thermal atomic layer deposition of Rh on itself. The slab was cut from the crystal at rev-vdW-DF2's lattice (a = 3.811 Å), and is 6.6 Å thick, with its lowest 50% of atoms held. In rev-vdW-DF2's tests of this slab with Cl, CO and an adatom, a finer k-mesh than the energies' moved an energy of adsorption by up to 0.01 eV (0.6%), a wider cell (where the site was the same) by 0.04 eV (2.1%), and more held layers by 0.06 eV (3.0%), where the percentages are of those energies' mean size. The clean slab has no moment in rev-vdW-DF2, but r²SCAN+rVV10 has a magnetic state that is 3 meV an atom lower, which isn't used.", "method": "Plane-wave PAW DFT in our DFT code. rev-vdW-DF2 made the structures and vibrations, from starts that learned potentials proposed, and r²SCAN+rVV10, optB88-vdW and RPBE are single points on those structures. optB88-vdW is close kin to rev-vdW-DF2, so their agreement shows little, and RPBE has no dispersion, so it binds large fragments too weakly. A star marks what is adsorbed. Each fragment is alone in its cell on a clean face, where a film that grows is crowded and rough. Energies are electronic, with no zero-point energy unless they say so. The slab is Rh100, with its lowest 50 atoms held, in a cell of 1.57 nm² by 27.5 Å, with a dipole correction. Its k-mesh is 2×2 shifted for structures and 3×3 for energies, which are extrapolated from a Gaussian smearing of 0.2 eV. Each energy had a search for lower electronic states. rev-vdW-DF2's also tested for a magnet, and the other methods have spin only where it found one. Wavenumbers are with the slab held still, so by the reduced mass the stretch of a bond to one of its atoms is too low, by up to about half where that atom is much the lighter. Reactants and products are each at their lowest found, and apart, from runs that aren't among those timed here. For a metal complex that any cycle doses, a whole silane, H2, O2, O3 and N2O, that is only among the forms in which it lands from the gas. Free molecules and solids were relaxed in rev-vdW-DF2 too, in cells and meshes of their own, and each method has one cutoff for them and the slab. Atoms count as bonded within 1.22 times the sum of their covalent radii plus 0.1 Å, and hollows of different stacking aren't told apart.", "search": "The learned potential PET-MAD began 18 scans and 40 guesses with the bonds half made, and refined the lowest, which it also tried at 24 other places. Another learned potential climbed from 32 copies of the lowest tops. DFT tried 4 of the lowest paths, and a lower one may exist. Moves between sites and conformers are taken to be faster than the step. One calculator jumped between all these structures, which is the likely cause of any warning on its trajectory's energy.", "known_errors": ["Against 15 barriers of small molecules on Ru, Rh, Ir and NiAl, derived from measurements (three are those of functionals that match molecular beams, one of them RPBE), the mean absolute error was 0.41 eV (46% of the mean size) in rev-vdW-DF2, 0.50 (55%) in r²SCAN+rVV10, 0.35 (39%) in optB88-vdW and 0.16 (18%) in RPBE. On average rev-vdW-DF2 put the 7 from the gas 0.56 eV (77%) too low, the 5 splittings on the surface 0.29 eV (31%) too low and the 3 recombinations 0.28 eV (22%) too high. In rev-vdW-DF2, 29 differences between them of over 0.2 eV (0.87 on average) were 58% off, and 86% had the right sign. So rev-vdW-DF2 missed our pass mark (0.2 eV and 25%, with differences under 50% off and 85% right in sign). RPBE met it. Trends between faces are barely tested. No measured case had a halogen, a precursor or a large ligand, or was on Mo or a silicide.", "In all 26 whole reactions that were checked against tabulated enthalpies (of metal halides, carbonyls and RuO₄), all four methods put the way from the gaseous precursor to the film too far uphill, by a mean 1.6 to 1.9 eV a molecule (47% to 57% of the mean size). Their spread doesn't show this error, and how it's shared among the steps is unknown.", "A random 162 steps were searched again on PET-MAD alone, about three times as hard and from another seed. In rev-vdW-DF2 its top was over 0.1 eV lower (about 14% of a typical barrier) in 24, and that much higher in 11. Only 10 of the lower ones were converged saddles that lead to the products, and those were at most 0.5 eV lower.", "As a test of the program alone, VASP made r²SCAN+rVV10 single points on the same structures for 1099 steps of smaller fragments without spin. Its barriers differed from our DFT code's by a mean 0.004 eV (0.6% of their mean size), and by at most 0.03."], "outcome": "The top is a saddle that was converged on DFT's forces, with a negative curvature along its mode. DFT relaxations from its two sides gave the structures before and after it. Those could stop at 0.05 eV/Å, so either may be a shelf and no true minimum.", "top_above_the_reactants_eV": {"rev-vdW-DF2": 0.51, "r²SCAN+rVV10": 0.53, "optB88-vdW": 0.46, "RPBE": 0.65, "range": "0.19 eV, 35% of their mean size (0.07 eV without RPBE)"}, "top_above_the_free_molecule_eV": {"rev-vdW-DF2": -1.04, "r²SCAN+rVV10": -1.4, "optB88-vdW": -1.05, "RPBE": 0.83, "range": "2.23 eV, 206% of their mean size (0.36 eV without RPBE)", "signs": "differ, but only by RPBE's"}, "reaction_energy_eV": {"rev-vdW-DF2": -1.94, "r²SCAN+rVV10": -2.09, "optB88-vdW": -1.91, "RPBE": -1.05, "range": "1.04 eV, 60% of their mean size (0.18 eV without RPBE)", "signs": "agree"}, "rates": {"about": "By transition-state theory, at kT/h over the highest in free energy of the top and the two sides, with no tunnelling, diffusion or count of equivalent paths. Where two fragments meet, a constant is per site, and is to be multiplied by both coverages. The adsorbate's atoms vibrate harmonically on a rigid slab, with imaginary modes and those under 50 cm⁻¹ raised to that, which understates the entropy of what is loosely bound.", "°C": [200, 300, 400], "forward": {"rev-vdW-DF2_zero_point_change_to_the_top_eV": -0.13, "rev-vdW-DF2_prefactor_over_the_top_at_300_°C_per_s": "6.1e+12", "log10_rate_constant_per_s": {"rev-vdW-DF2": [8.7, 9.4, 10.0], "r²SCAN+rVV10": [8.5, 9.3, 9.8], "optB88-vdW": [9.2, 9.8, 10.3], "RPBE": [7.2, 8.2, 8.9], "range": [2.0, 1.6, 1.4], "range_without_RPBE": [0.7, 0.5, 0.5]}}, "backward": {"rev-vdW-DF2_zero_point_change_to_the_top_eV": 0.01, "rev-vdW-DF2_prefactor_over_the_top_at_300_°C_per_s": "2.9e+13", "log10_rate_constant_per_s": {"rev-vdW-DF2": [-12.7, -8.1, -4.8], "r²SCAN+rVV10": [-14.5, -9.6, -6.1], "optB88-vdW": [-11.9, -7.4, -4.3], "RPBE": [-4.7, -1.5, 0.8], "range": [9.8, 8.1, 6.9], "range_without_RPBE": [2.6, 2.2, 1.8]}}, "from_the_gas": {"about": "Of an ideal gas that is trapped at every collision, and then either leaves or takes this step, on 15 sites a nm².", "collisions_per_site_and_s_at_10_Pa": [4900.0, 4400.0, 4100.0], "log10_chance_per_collision": {"rev-vdW-DF2": [0.0, 0.0, 0.0], "r²SCAN+rVV10": [0.0, 0.0, 0.0], "optB88-vdW": [0.0, 0.0, 0.0], "RPBE": [-12.8, -11.4, -10.3], "range": [12.8, 11.4, 10.3], "range_without_RPBE": [0.0, 0.0, 0.0]}}}, "in_rev-vdW-DF2": {"apart": {"Rh(cod)(Cp)*": "C to 1 Rh (×5)", "Rh(cyclo[CCHCHCHCH])(cod)*": "Rh to 3 Rh; C to 1 Rh (×5)", "H*": "H to 3 Rh"}, "along_the_path": {"before": {"eV_against_the_top_on_the_structures_mesh": -0.47, "parting_C30–H31_Å": 1.09, "bonded": "C to 1 Rh (×5)"}, "top": {"eV_against_the_top_on_the_structures_mesh": 0.0, "parting_C30–H31_Å": 1.43, "bonded": "C to 3 Rh; H to 1 Rh"}, "after": {"eV_against_the_top_on_the_structures_mesh": -0.81, "parting_C30–H31_Å": 3.09, "bonded": "C to 2 Rh; H to 3 Rh"}}, "at_the_top": {"bonds_to_the_slab_Å": {"C30–Rh(s)": [2.07, 2.45, 2.5], "H31–Rh(s)": [1.7]}, "own_bonds_Å": {"Rh1–C2": 2.14, "Rh1–C4": 2.15, "C2–C4": 1.42, "C4–C6": 1.52, "C6–C9": 1.54, "Rh1–C12": 2.13, "C9–C12": 1.51, "Rh1–C14": 2.14, "C12–C14": 1.42, "C14–C16": 1.52, "C2–C19": 1.51, "C16–C19": 1.54, "Rh1–C22": 2.22, "Rh1–C24": 2.35, "C22–C24": 1.43, "Rh1–C26": 2.36, "C24–C26": 1.41, "Rh1–C28": 2.25, "C26–C28": 1.43, "Rh1–C30": 2.28, "C22–C30": 1.48, "C28–C30": 1.48}, "bader_charge_e": 0.15, "bader_charges_e": {"Rh1": 0.49, "C2": -0.08, "C4": -0.09, "C6": 0.06, "C9": 0.06, "C12": -0.08, "C14": -0.09, "C16": 0.05, "C19": 0.04, "C22": -0.15, "C24": -0.06, "C26": -0.06, "C28": -0.15, "C30": -0.23}, "work_function_eV": {"clean": 5.42, "with_it": 4.09}, "d_band_centre_of_the_bonded_atoms_when_clean_eV": -1.77, "largest_move_of_a_slab_atom_Å": 0.1, "wavenumbers_cm-1": "254i 29 36 43 51 58 131 142 164 166 176 184 237 268 280 321 332 371 377 416 450 471 497 538 564 580 614 674 684 761 766 772 792 795 809 811 817 825 858 862 872 879 953 958 961 976 983 996 1011 1047 1056 1073 1074 1084 1143 1159 1171 1199 1217 1228 1240 1279 1287 1291 1313 1318 1352 1355 1367 1393 1400 1400 1421 1435 1446 1452 1463 2828 2897 2905 2934 2954 2958 2966 2989 2990 3000 3020 3034 3071 3079 3134 3149", "structure_Å": "Rh1 0.00 0.00 3.85; C2 0.59 2.04 4.09; H3 -0.12 2.66 3.52; C4 0.15 1.55 5.34; H5 -0.87 1.81 5.65; C6 1.11 1.20 6.47; H7 0.65 1.47 7.43; H8 2.02 1.82 6.38; C9 1.47 -0.29 6.48; H10 0.72 -0.84 7.07; H11 2.44 -0.46 6.98; C12 1.49 -0.89 5.09; H13 1.36 -1.98 5.06; C14 2.12 -0.30 3.96; H15 2.37 -0.98 3.13; C16 2.91 1.00 3.99; H17 3.71 0.94 3.24; H18 3.41 1.10 4.97; C19 2.03 2.22 3.68; H20 2.45 3.14 4.13; H21 2.04 2.40 2.58; C22 -0.63 -1.68 2.55; H23 0.12 -2.45 2.36; C24 -1.59 -1.71 3.61; H25 -1.74 -2.54 4.30; C26 -2.30 -0.49 3.61; H27 -3.09 -0.20 4.30; C28 -1.80 0.32 2.54; H29 -2.07 1.36 2.36; C30 -0.81 -0.44 1.76; H31 0.42 0.29 1.79; Rh(s) -1.09 -2.23 0.03; Rh(s) -2.46 0.15 0.05; Rh(s) 0.28 0.15 0.10"}}, "notes": ["Rh(cod)(Cp)* is taken as it lands from the gas, with no full bond from its Rh to the slab. A form with one may be much lower, and may be the one in which it lands on another face.", "Whatever has over nine atoms other than H is in a wider cell than the rest. Each energy is taken against its own cell's clean slab.", "In RPBE the reactant lies above the free molecule at this structure, so that method's rates here mean little."], "doubts": ["Some of these results are doubtful; see the notes after them."], "notes_on_the_results": {"doubts": ["Rh(cyclo[CCHCHCHCH])(cod)* has a ring that lies on the slab, and holds its Rh by only one carbon, so it's well on the way to splitting."]}, "run_times": ["a search for a fragment's poses with the learned potential PET-MAD (131 atoms): 1,422 s on 16 vCPUs (AMD EPYC).", "a search for a step's saddles with the learned potential PET-MAD (131 atoms): 2,359 s on 16 vCPUs (AMD EPYC).", "rev-vdW-DF2 search for a saddle and its ends in our DFT code, with the learned potential PET-MAD choosing the steps, 2 runs (131 atoms): 3,113 to 4,779 s each on 16 vCPUs (AMD EPYC).", "rev-vdW-DF2 relaxation of a slab in our DFT code (100 atoms): 59 s on 16 vCPUs (AMD EPYC).", "rev-vdW-DF2 single point on a slab in our DFT code, with a search for lower electronic states, 3 runs (100 to 131 atoms): 39 to 1,707 s each on 16 vCPUs (AMD EPYC).", "r²SCAN+rVV10 single point on a slab in our DFT code, with a search for lower electronic states, 2 runs (100 to 131 atoms): 298 to 586 s each on 16 vCPUs (AMD EPYC).", "optB88-vdW single point on a slab in our DFT code, with a search for lower electronic states, 2 runs (100 to 131 atoms): 86 to 208 s each on 16 vCPUs (AMD EPYC).", "RPBE single point on a slab in our DFT code, with a search for lower electronic states, 2 runs (100 to 131 atoms): 68 to 153 s each on 16 vCPUs (AMD EPYC).", "searches for saddles and their ends with a learned potential, and not DFT (131 atoms): 22 s on one shared H100.", "rev-vdW-DF2 force constants of an adsorbate by finite differences in our DFT code, 6 runs (131 atoms): 1,359 to 2,303 s each on 16 vCPUs (AMD EPYC)."]}